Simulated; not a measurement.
{"formula": "MgTiCo2", "space_group": "Fm-3m", "property": "relaxed structure and formation energy", "method": {"name": "r²SCAN", "program": "dft", "known_error": "On magnetic metals in our tests, it missed measured formation enthalpies by 0.08 eV per atom and volumes by 2% on average. Its competing phases and elements may have used any of our builds. Put on one zero, their energies agreed within 0.13 meV per atom in nine of ten, but about one magnetic run in fifty ended in another state."}, "notes": ["A learned potential took the relaxation's first steps, and DFT finished it. No distortion of lower symmetry was looked for, except any that an order of spins or orbitals brings, so the crystal may be unstable against one.", "The hull is built from a list of measured and predicted phases of these elements, in the same method. Most of those were relaxed by a learned potential and then loosely by DFT, which in a few left the potential's cell as it was.", "In our tests the cohesive energies of 22 transition metals missed by 0.4 eV per atom on average, and a compound carries its elements' errors in proportion.", "The states at the Fermi level are averaged over about 0.1 eV.", "The formation energy is relative to hcp Mg, ω-Ti (lower in r²SCAN than its usual form) and ferromagnetic fcc Co (lower in r²SCAN than its usual form).", "The relaxed crystal is itself among the listed phases, one from the Materials Project.", "r²SCAN puts the magnetic metals Cr, Fe and Co too low in energy beside many of their compounds, so one that has been made can seem unstable, most of all where that element is among its competing phases. In our tests, the formation energies of CoSb, Co₂P, Zr₂Co, HfCo₂, FeGe, FeSi and Cr₃Si lay about 0.1 to 0.2 eV per atom above measured ones, but those of Pt's alloys with Cr or Fe (CrPt₃, FePt, FePt₃ and Fe₃Pt) lay about as far below.", "r²SCAN can give a metal moments that are too large, or that the real one lacks, and can choose the wrong order."], "caution": "Some of these results are doubtful; see the notes after them.", "values": {"formation_energy_eV_per_atom": -0.121, "energy_above_hull_meV_per_atom": 86, "cohesive_energy_eV_per_atom": 4.08, "band_gap_eV": 0.0, "states_at_fermi_level_per_eV_per_atom": 0.37, "unenhanced_sommerfeld_coefficient_mJ_per_K2_per_mol_of_atoms": 0.88, "density_g_per_cm3": 5.98, "volume_Å3_per_atom": 13.2, "magnetic_order": "antiferromagnetic", "kind_of_order_is_decided_in_this_method": true, "net_moment_μB_per_formula_unit": 0.0, "dimensions_of_bonding": 3, "is_polar": false, "nearest_neighbours_Å": {"Mg–Co": 2.58, "Ti–Co": 2.58}, "neighbours": {"Mg": "8 Co at 2.58 Å and 6 Ti at 2.98 Å", "Ti": "8 Co at 2.58 Å and 6 Mg at 2.98 Å", "Co": "4 Ti at 2.58 Å, 4 Mg at 2.58 Å and 6 Co at 2.98 Å"}, "lowest_mixture_of_other_formulas": [{"formula": "MgTi5Co6", "space_group": "Immm", "share_of_atoms": 0.6, "formation_energy_eV_per_atom": -0.345, "structure_is_from": "Alexandria"}, {"formula": "Co", "share_of_atoms": 0.2}, {"formula": "Mg", "share_of_atoms": 0.2}], "energy_above_that_mixture_meV_per_atom": 86}, "structure": {"cell": {"a": 5.955}, "sites": [["Mg", "4a", 0, 0, 0], ["Ti", "4b", 0.5, 0.5, 0.5], ["Co", "8c", 0.25, 0.25, 0.25]], "relaxed_in": "r²SCAN", "before_relaxation": {"source": "a calculated one from the Alexandria database", "space_group": "Fm-3m", "cell": {"a": 5.932}, "sites": [["Mg", "4a", 0, 0, 0], ["Ti", "4b", 0.5, 0.5, 0.5], ["Co", "8c", 0.25, 0.25, 0.25]]}}, "notes_on_the_results": {"notes": ["Another structure of this formula, one from Alexandria in space group P4/mmm, lies 51 meV per atom below the crystal. That structure has a formation energy of −0.172 eV per atom and 13.5 Å³ per atom, and is listed with 4 atoms in its primitive cell. On its own mesh of k-points, that structure's gap is zero in r²SCAN.", "In its magnetic order, a distortion strains the crystal by up to 1.6%, which is averaged out in the structure that is given."]}, "run_times": {"relaxation_and_ground_state": ["The learned potential PET-OMat, first guess at the structure, which DFT may not use (4 atoms): 9 s on 4 vCPUs (Intel Xeon).", "r²SCAN single point, 10 runs: from 5 s (4 atoms, 1,024 k-points, light settings) to 58 s (8 atoms, 768 k-points, spin-polarised) on 4 vCPUs (Intel Xeon), summing to 3.6 min.", "r²SCAN relaxation (4 atoms, 9×9×9 k-mesh, spin-polarised, 5 steps): 19 s on 4 vCPUs (Intel Xeon).", "r²SCAN relaxation, 2 runs (spin-polarised, 5 steps): 11 s (4 atoms, 16×16×16 k-mesh) and 13 s (8 atoms, 392 k-points) on 16 vCPUs (Intel Xeon).", "r²SCAN single point with band energies (8 atoms, 768 k-points, bands at 207 k-points, spin-polarised): 24 s on 16 vCPUs (Intel Xeon).", "Together these used 29 vCPU-minutes."]}}